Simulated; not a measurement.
{"formula": "La3Ga", "space_group": "Pm-3m", "property": "phonon-limited electrical resistivity", "method": {"name": "An attempt at harmonic phonons and their coupling to the electrons by linear response in r²SCAN, without spin–orbit coupling, and then at the Boltzmann equation, whose result our own script scales to the converged plasma energy", "program": "dft"}, "notes": ["The DFT code relaxed the crystal again in r²SCAN, where its volume is the same. Linear response gave its harmonic phonons and their coupling to the electrons, on a mesh that stands for a supercell 15 Å wide. The electrons' smearing of 0.4 eV, with which the phonons were calculated, can hide a weak charge-density wave. For the sums over the Fermi surface, the phonons and their coupling were interpolated onto a much denser mesh.", "The remaining notes are on the crystal's structure and ground state.", "A real form can lie above another if it is made at high pressure or temperature. DFT can also misrank two forms, as r²SCAN puts rutile above anatase, and hcp Co above bcc."], "caution": "Some of these results are doubtful; see the notes after them.", "values": {"resistivity_300K_microohm_cm": null}, "structure": {"cell": {"a": 4.933}, "sites": [["La", "3c", 0, 0.5, 0.5], ["Ga", "1a", 0, 0, 0]], "relaxed_in": "r²SCAN", "starting_structure": "a calculated one from the Materials Project"}, "ground_state": {"method": "r²SCAN", "program": "dft", "energy_above_hull_meV_per_atom": 72, "magnetic_order": "none"}, "notes_on_the_results": {"notes": ["No value is given. Its electrons' mean free path would be only a few atomic spacings, where the Boltzmann equation fails.", "The run's numbers follow all the same. They may be far off.", "By the Boltzmann equation, phonons give a perfect crystal 207 μΩ cm at 300 K.", "Carriers, in r²SCAN: a plasma energy of 4.29 eV, 1.63 states per eV per atom at the Fermi level, and a root mean square speed of 0.36 × 10⁶ m/s. The density of states is averaged over much less than 0.1 eV, and a mean over that range differs from it.", "Scattering: λ = 3.80, and λ_tr = 3.50 with each collision counted by how much it turns the current. Half of λ_tr comes from phonons under 5.0 meV. The lifetime, by Drude's formula, is 1.28 fs.", "In μΩ cm, the resistivity is 1207 λ_tr over the square of the plasma energy in eV, times 0.99 for how fully 300 K excites the phonons, and times 0.91 for the rest: the current favours the states that scatter least, and the bands change within kT of the Fermi level. With only the temperature and the phonons' excitation changed, as in Ziman's formula, it rises by 0.337% per K at 300 K, and falls to 49.6 μΩ cm at 77 K, where that formula errs high. Half of the resistivity at 77 K comes from phonons under 4.7 meV.", "The mean free path, weighted by the current, is 0.695 nm. That is so short that a real crystal's resistivity would begin to saturate, below this value. A square wire 8 nm wide along an edge of the cubic cell would have 217 μΩ cm, if its walls scatter every electron diffusely. Wires in other directions may differ: in our two tests on cubic metals, they gave up to 7% more in NiAl, and about twice as much in ReO₃.", "By Drude's formula, the resistivity is scaled from the plasma energy on the Fermi surface's mesh to the converged one. The mean free path isn't scaled, and its change with the mesh isn't given. With an eighth of the points on the mesh for the Fermi surface, the resistivity comes out within 1%, and the wire's differs by under 1%. The full mesh's density of states is within 3% of the converged one. The phonons' own mesh wasn't refined. The phonons were calculated directly at none of the wavevectors that would double the primitive cell, so an instability there could be missed.", "Its λ is over 1.3, and one so large is often overstated. In our test, three compounds with one got about two to four times the λ that measurements give. The resistivity rises with λ. The Fermi level lies on a narrow peak, where the density of states is 39% above its mean over about 0.2 eV either way. The smeared phonons don't feel that peak, and scattering would wash it out, so λ may be too high. Spin fluctuations are left out, and if they are strong here they would add to the resistivity.", "The remaining notes are on the crystal's structure and ground state.", "The crystal lies 72 meV per atom above another structure of this formula, one from our own calculations in space group P2_1/c."], "on_the_method": {"known_error": "In our tests it gave 0.35 to 1.6 times the measured resistivities of 37 compounds, and typically 0.85 times. Those runs had passed the checks that this one failed."}}, "run_times": {"this_property": ["r²SCAN single point (4 atoms, 5×5×5 k-mesh): 11 s on 4 vCPUs (Intel Xeon).", "r²SCAN relaxation, 2 runs (4 atoms, 2 steps): 18 s (500 k-points) and 21 s (2,048 k-points) on 4 vCPUs (Intel Xeon).", "r²SCAN DFPT electron–phonon coupling with its ground state, Boltzmann resistivity and Eliashberg equations (4 atoms, 9×9×9 k-mesh, 3×3×3 q-mesh, 20×20×20 fine k- and q-mesh): 12 min on 16 vCPUs (Intel Xeon).", "Together these used 3.2 vCPU-hours."]}}